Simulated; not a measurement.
{"formula": "Rb4CuCo2O7", "space_group": "P-1", "property": "electric field gradients and quadrupole couplings", "method": {"name": "r²SCAN+U (U = 3 eV on Cu and 2.3 eV on Co)", "program": "dft", "known_error": "In our tests on 74 crystals, none a known magnet or with a U, 83 quadrupole couplings lay typically 10% from the measured ones, but small ones can be far off, and in four salts with nearly degenerate d orbitals Fe's Mössbauer splittings were mostly 1.6 to 3 times too large."}, "notes": ["The gradients are for atoms at rest. Vzz is the tensor's principal value of largest size. A coupling is the size of eQVzz/h, for the isotope's tabulated quadrupole moment Q (Stone, IAEA, INDC(NDS)-0833, 2021). A site's number counts its element's sites in the structure's order.", "The gradients are those of the magnetic state, whose order, uneven filling of the orbitals or slight distortion can give a site a gradient or an asymmetry that the structure's symmetry forbids. Where it makes a site's atoms differ, the largest is given. An NQR line leaves out the hyperfine field of that order, which would split it.", "The remaining notes are on the crystal's structure and ground state.", "In our tests on ten oxides and oxychlorides of divalent Cu, the gap in r²SCAN with a U missed measured ones by 0.4 eV on average, and was from 1.0 too narrow to 0.4 too wide.", "r²SCAN+U can choose the wrong magnetic order, or give one to a crystal that really has none.", "Where Cu is beyond divalent, the gap and the moments can be false: r²SCAN with a U gave both to LaCuO₃, whose films are paramagnetic metals (Wang et al., arXiv:2504.07369, 2025)."], "caution": "The crystal's structure or ground state is in some doubt; see the notes after the results.", "structure": {"cell": {"a": 6.346, "b": 7.228, "c": 7.24, "alpha": 115.26, "beta": 98.63, "gamma": 106.65}, "sites": [["Rb", "2i", 0.1942, 0.4242, 0.7773], ["Rb", "2i", 0.4515, 0.9423, 0.7202], ["Cu", "1a", 0, 0, 0], ["Co", "2i", 0.2682, 0.4203, 0.2672], ["O", "1h", 0.5, 0.5, 0.5], ["O", "2i", 0.0109, 0.7505, 0.7471], ["O", "2i", 0.2786, 0.6578, 0.2546], ["O", "2i", 0.2972, 0.2118, 0.0311]], "relaxed_in": "r²SCAN+U (U = 3 eV on Cu and 2.3 eV on Co)", "starting_structure": "a calculated one from the Open Quantum Materials Database"}, "values": {"sites": {"Rb1": {"Vzz_1e21_V_per_m2": 5.16, "asymmetry": 0.12, "isotope": "87Rb", "quadrupole_coupling_size_MHz": 16.7, "highest_NQR_line_MHz": 8.34}, "Rb2": {"Vzz_1e21_V_per_m2": 4.66, "asymmetry": 0.64, "isotope": "87Rb", "quadrupole_coupling_size_MHz": 15.0, "highest_NQR_line_MHz": 8.01}, "Cu": {"Vzz_1e21_V_per_m2": -3.69, "asymmetry": 0.05, "Vzz_axis": "at 87° to its shortest bond (to O)", "isotope": "63Cu", "quadrupole_coupling_size_MHz": 19.6, "highest_NQR_line_MHz": 9.83}, "Co": {"Vzz_1e21_V_per_m2": -7.26, "asymmetry": 0.29, "isotope": "59Co", "quadrupole_coupling_size_MHz": 73.7, "highest_NQR_line_MHz": 15.7}, "O1": {"Vzz_1e21_V_per_m2": 8.02, "asymmetry": 0.42, "isotope": "17O", "quadrupole_coupling_size_MHz": 4.96, "highest_NQR_line_MHz": 1.44}, "O2": {"Vzz_1e21_V_per_m2": -3.74, "asymmetry": 0.76, "isotope": "17O", "quadrupole_coupling_size_MHz": 2.31, "highest_NQR_line_MHz": 0.637}, "O3": {"Vzz_1e21_V_per_m2": 2.02, "asymmetry": 0.29, "isotope": "17O", "quadrupole_coupling_size_MHz": 1.25, "highest_NQR_line_MHz": 0.37}, "O4": {"Vzz_1e21_V_per_m2": -4.27, "asymmetry": 0.59, "isotope": "17O", "quadrupole_coupling_size_MHz": 2.65, "highest_NQR_line_MHz": 0.749}}}, "ground_state": {"method": "r²SCAN+U", "program": "dft", "energy_above_hull_meV_per_atom": 46, "magnetic_order": "antiferromagnetic"}, "notes_on_the_results": {"notes": ["By Löwdin's projections, Cu's d orbitals hold 9.37 electrons, and dxy + dx²−y² − (dxz + dyz)/2 − dz² is −0.51, with z along the axis of Vzz. These counts move charge from anions to cations, so they compare only between sites with like neighbours, and to about 0.03 electron. A positive imbalance makes Vzz more positive, but uneven p orbitals, which aren't counted, often outweigh it.", "The remaining notes are on the crystal's structure and ground state.", "The electrons with a U may settle in several states, and this is the lowest that a search found in this cell."]}, "run_times": {"this_property": ["r²SCAN+U single point with electric field gradients (28 atoms, 80 k-points, spin-polarised): 49 s on 16 vCPUs (Intel Xeon).", "r²SCAN+U single point (28 atoms, 80 k-points, spin-polarised): 1.7 min on 16 vCPUs (Intel Xeon).", "Together these used 41 vCPU-minutes."]}}